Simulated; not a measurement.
{"material": "amorphous SiO₂/largely crystalline HfO₂ with an oxide layer of 50% Lu and 50% Pm", "family": "dipole layers between amorphous silica and largely crystalline hafnia", "design": {"dopant": "Lu", "codopant": "Pm", "share": 50}, "added_cations_1e14_per_cm2": {"Lu": 3.63, "Pm": 3.63}, "method": "Learned potentials made this structure. NEP89 quenched the two films, and PET-MAD relaxed them, and then, with every mass set to 25 u, melted the middle of the stack at 5000 K, held it at 3200 K for 4.5 ps, cooled it to 1400 K in 9 ps and then to 100 K, and relaxed it. r²SCAN in our DFT code at 500 eV (PAW, Γ point, dipole correction) then relaxed it for up to 12 steps, towards 0.12 eV/Å. Atoms tagged 0 stayed where the potentials put them, and those tagged 2 moved as one body. The undoped stacks' and crystalline oxides' values were calculated beforehand in our DFT code, with the same PAW files. A threshold shift is the vacuum step of a blank, which is the same stack with a layer of HfO₂, less this stack's. The learned potential is poor for open 4f shells, so it melted La in place of Pm, and only the DFT relaxation tells the two apart. There Pm is trivalent, with its 4f electrons held in the core, so their levels are left out of the gap.", "check_against_measurements": "This method missed its check: for six elements, differences between mean shifts were 0.32 V off, where 0.25 was allowed and predicting no change gives 0.44. That supports a large change's direction, and not its size. The other quantities are unchecked. No measured shift was compared for Lu. No measured shift was compared for Pm.", "limits": "There is no silicon channel, gate metal or fixed charge, and the layer was put at the interface by hand. The potentials have no explicit long-range electrostatics. PET-MAD's energies favour large dipoles more than r²SCAN's do, so it probably exaggerates differences between layers. The slab's free faces can set its gap. The melt's height is fixed by an assumed volume for each oxide, which the added thickness mostly repeats.", "note": "This is one small glass. Its step scatters from glass to glass by 0.6 to 1.2 V, depending on the layer, so only the mean of many is a prediction. A state's shares are as our DFT code divides it among the atoms, and another division would give other shares.", "caution": "Some of these results are doubtful; see the notes after them.", "zero_of_the_shifts": "The blank only adds HfO₂ to HfO₂, which should shift nothing, yet its vacuum step lies 0.26 ± 0.05 V from that of the stack with no layer, for an unknown cause. So the zero of these shifts is unsure by about that much, and those from the blank were mostly more negative than the measured ones.", "threshold_shift_of_all_cells_V": {"mean": -0.48, "standard_error": 0.073, "cells": 127, "mean_from_the_stack_with_no_layer": -0.215}, "r2SCAN": {"vacuum_step_hafnia_less_silica_eV": -1.608, "slab_gap_eV": 4.26, "highest_filled_state_shares": {"O": 0.92, "Si": 0.01, "Hf": 0.01, "Lu": 0.04, "Pm": 0.02}, "lowest_empty_state_shares": {"O": 0.4, "Si": 0.0, "Hf": 0.6, "Lu": 0.0, "Pm": 0.0}, "threshold_shift_V": -0.018, "largest_force_left_eV_per_angstrom": 0.608, "dopants": {"Lu": {"effective_coordination_number": 5.23, "oxygen_bond_angstrom": 2.188, "share_of_its_oxygens_on_Si": 0.63, "share_of_its_oxygens_on_Hf": 0.47}, "Pm": {"effective_coordination_number": 5.69, "oxygen_bond_angstrom": 2.382, "share_of_its_oxygens_on_Si": 0.41, "share_of_its_oxygens_on_Hf": 0.64}}, "Si_O_Si_bridges": 39, "oxygens_on_one_Si": 18, "O_O_bonds": 0}, "structure_from_the_learned_potentials": {"cell_angstrom": [10.5, 10.5, 29.0], "elements": "O Si O O O O O O O O O O O Si Si Si O O Si Si O O O O Si Si O Si Si O Si O Si O O O O Si O Si Si O O O Si O O O O O Si O O O O O O O Si O Si O Si O O Si Si Si Si O O O O Hf O O O Hf O O O Hf O O Hf O O Hf Hf O O Hf O O O O Hf O O O O Hf Hf O Hf O Hf Hf O Hf O O O Hf O O Hf O O Hf O O O Hf Hf O Hf O O O O Hf Hf O O Hf O O O O O Hf O O Lu O O Lu Lu Lu Pm Pm O O O O O Pm O O O Pm O O", "tags": "10011000111011110011001000001110011011000111110101101001111000011100110012112122211122112221111112212122222121121222112122112111221221122111222111111111111111111111", "positions_angstrom": [[9.819, 6.081, 10.937], [8.002, 7.991, 5.972], [7.133, 3.147, 7.342], [7.852, 6.527, 9.354], [0.528, 3.823, 10.058], [8.863, 3.274, 5.435], [6.727, 7.056, 5.585], [1.797, 2.548, 8.422], [8.271, 5.01, 13.701], [5.784, 4.605, 17.714], [2.819, 5.458, 11.005], [3.029, 1.208, 6.508], [0.91, 7.977, 11.863], [5.6, 10.097, 12.184], [7.975, 3.703, 12.878], [8.168, 8.956, 13.516], [7.755, 9.486, 5.31], [6.931, 1.698, 5.086], [4.07, 4.51, 14.573], [4.477, 10.462, 14.925], [6.109, 5.636, 7.718], [7.339, 0.576, 7.446], [0.123, 1.286, 10.271], [2.779, 5.827, 8.323], [5.842, 5.8, 6.131], [6.678, 1.872, 8.213], [9.803, 2.257, 7.89], [6.895, 0.259, 5.887], [4.551, 8.897, 9.404], [0.632, 1.02, 15.564], [10.3, 4.615, 11.296], [10.271, 7.116, 8.103], [10.006, 3.238, 6.572], [9.182, 1.959, 18.126], [4.395, 2.567, 10.903], [5.298, 10.439, 5.89], [3.346, 3.526, 13.521], [5.951, 2.367, 11.143], [10.113, 4.796, 7.018], [2.876, 5.554, 6.724], [8.895, 7.682, 8.761], [6.887, 2.156, 9.784], [3.28, 4.025, 15.941], [4.935, 9.733, 10.74], [6.534, 4.662, 16.228], [8.419, 2.362, 13.697], [8.03, 8.326, 7.556], [5.109, 5.829, 9.968], [1.516, 6.285, 6.138], [6.722, 9.072, 12.732], [9.917, 7.653, 11.42], [4.183, 9.732, 8.055], [6.321, 1.029, 12.012], [0.881, 2.665, 5.923], [4.234, 6.1, 6.0], [9.346, 8.489, 10.107], [3.398, 7.833, 9.839], [3.692, 6.048, 14.225], [3.508, 6.197, 9.755], [3.01, 3.944, 6.53], [10.464, 6.344, 6.679], [6.355, 4.455, 5.315], [4.367, 0.51, 7.093], [0.856, 4.7, 12.516], [8.942, 7.777, 12.723], [6.273, 6.502, 9.05], [2.219, 2.569, 6.842], [7.271, 3.165, 5.73], [0.345, 2.4, 9.167], [5.845, 8.057, 8.944], [9.401, 7.14, 5.673], [5.075, 1.674, 7.996], [7.274, 4.596, 19.907], [9.14, 10.092, 23.486], [3.971, 7.278, 20.345], [5.776, 9.741, 18.622], [5.64, 8.629, 22.093], [9.068, 5.861, 19.73], [2.14, 0.852, 21.906], [2.141, 3.377, 22.095], [7.391, 0.886, 23.862], [0.163, 8.474, 18.556], [0.814, 8.711, 16.645], [1.947, 4.914, 17.991], [7.39, 7.51, 22.383], [3.889, 6.136, 23.854], [5.949, 0.262, 15.479], [2.105, 5.918, 19.79], [2.141, 10.094, 23.488], [3.892, 8.944, 23.914], [9.138, 0.846, 21.903], [5.49, 0.825, 19.799], [5.662, 2.113, 18.269], [5.632, 4.372, 14.915], [2.198, 7.554, 18.52], [7.37, 7.154, 20.128], [7.45, 3.17, 18.475], [3.891, 0.886, 23.858], [2.141, 8.627, 22.096], [8.046, 8.78, 15.129], [5.641, 6.103, 21.901], [0.406, 3.477, 18.25], [3.89, 2.261, 22.387], [9.14, 3.372, 22.098], [5.641, 4.845, 23.483], [7.387, 3.696, 23.913], [3.889, 7.512, 22.385], [1.767, 2.588, 14.9], [7.389, 8.944, 23.91], [4.008, 8.694, 18.898], [3.85, 2.103, 20.178], [0.392, 3.693, 23.913], [3.904, 4.836, 19.724], [5.641, 10.095, 23.486], [9.142, 8.623, 22.095], [0.388, 6.134, 23.863], [9.341, 0.722, 19.73], [0.284, 7.25, 20.24], [9.144, 6.096, 21.902], [2.194, 0.856, 19.768], [2.135, 6.1, 21.904], [3.891, 3.695, 23.912], [9.321, 7.06, 18.05], [1.968, 10.26, 16.301], [0.39, 7.507, 22.388], [9.096, 4.513, 18.131], [5.643, 5.941, 19.704], [5.198, 7.189, 18.102], [0.391, 8.943, 23.914], [7.39, 6.137, 23.854], [9.015, 10.343, 13.375], [2.14, 4.844, 23.486], [7.389, 2.259, 22.388], [2.735, 10.184, 18.114], [2.018, 2.156, 18.116], [0.391, 2.258, 22.387], [5.64, 3.378, 22.092], [0.574, 10.046, 19.809], [8.936, 9.699, 18.458], [3.843, 10.084, 20.321], [5.643, 0.852, 21.906], [9.141, 4.844, 23.486], [0.388, 0.884, 23.858], [7.445, 1.683, 20.136], [3.842, 3.415, 18.124], [6.582, 3.571, 12.061], [1.01, 6.525, 14.76], [9.899, 1.393, 12.255], [2.571, 3.314, 11.555], [1.984, 6.486, 12.83], [8.246, 1.008, 15.499], [9.518, 5.552, 15.485], [3.611, 9.184, 15.618], [7.291, 6.072, 16.199], [4.429, 10.201, 13.311], [1.212, 2.116, 13.024], [7.51, 3.339, 16.355], [2.568, 6.647, 16.274], [0.446, 3.654, 16.062], [0.384, 4.739, 19.921], [0.399, 2.062, 20.172], [7.254, 8.233, 17.334], [3.303, 1.131, 15.286], [9.123, 3.534, 11.655]]}, "structure_after_r2SCAN": {"cell_angstrom": [10.5, 10.5, 29.0], "elements": "O Si O O O O O O O O O O O Si Si Si O O Si Si O O O O Si Si O Si Si O Si O Si O O O O Si O Si Si O O O Si O O O O O Si O O O O O O O Si O Si O Si O O Si Si Si Si O O O O Hf O O O Hf O O O Hf O O Hf O O Hf Hf O O Hf O O O O Hf O O O O Hf Hf O Hf O Hf Hf O Hf O O O Hf O O Hf O O Hf O O O Hf Hf O Hf O O O O Hf Hf O O Hf O O O O O Hf O O Lu O O Lu Lu Lu Pm Pm O O O O O Pm O O O Pm O O", "tags": "10011000111011110011001000001110011011000111110101101001111000011100110012112122211122112221111112212122222121121222112122112111221221122111222111111111111111111111", "positions_angstrom": [[10.01, 6.286, 11.005], [8.002, 7.991, 5.972], [7.133, 3.147, 7.342], [7.865, 6.522, 9.377], [0.337, 4.036, 9.772], [8.863, 3.274, 5.435], [6.727, 7.056, 5.585], [1.797, 2.548, 8.422], [8.144, 5.18, 13.472], [5.535, 4.828, 17.298], [2.736, 5.407, 10.911], [3.029, 1.208, 6.508], [0.799, 8.307, 11.929], [5.4, 10.167, 12.166], [7.85, 3.861, 12.678], [7.994, 9.128, 13.389], [7.755, 9.486, 5.31], [6.931, 1.698, 5.086], [3.861, 4.67, 14.218], [4.41, 10.638, 14.899], [6.109, 5.636, 7.718], [7.339, 0.576, 7.446], [0.265, 1.487, 10.303], [2.779, 5.827, 8.323], [5.842, 5.8, 6.131], [6.678, 1.872, 8.213], [9.803, 2.257, 7.89], [6.895, 0.259, 5.887], [4.512, 8.898, 9.407], [0.384, 1.105, 15.296], [10.186, 4.697, 11.115], [10.271, 7.116, 8.103], [10.006, 3.238, 6.572], [8.872, 2.14, 17.608], [4.308, 2.616, 10.689], [5.298, 10.439, 5.89], [3.225, 3.553, 13.27], [5.833, 2.41, 11.067], [10.113, 4.796, 7.018], [2.876, 5.554, 6.724], [8.895, 7.682, 8.761], [6.872, 2.112, 9.792], [3.084, 4.23, 15.615], [4.77, 9.803, 10.719], [6.313, 4.935, 15.828], [8.363, 2.552, 13.509], [8.03, 8.326, 7.556], [5.106, 5.817, 9.967], [1.516, 6.285, 6.138], [6.542, 9.138, 12.639], [9.853, 7.881, 11.425], [4.183, 9.732, 8.055], [6.07, 1.124, 12.042], [0.881, 2.665, 5.923], [4.234, 6.1, 6.0], [9.295, 8.593, 10.049], [3.379, 7.807, 9.833], [3.399, 6.187, 13.882], [3.512, 6.173, 9.741], [3.01, 3.944, 6.53], [10.464, 6.344, 6.679], [6.355, 4.455, 5.315], [4.367, 0.51, 7.093], [0.747, 4.508, 12.31], [8.781, 7.925, 12.641], [6.272, 6.505, 9.061], [2.219, 2.569, 6.842], [7.271, 3.165, 5.73], [0.329, 2.517, 9.115], [5.841, 8.067, 9.01], [9.401, 7.14, 5.673], [5.075, 1.674, 7.996], [7.04, 4.858, 19.44], [8.873, 10.35, 22.96], [3.746, 7.604, 19.783], [5.562, 9.932, 18.137], [5.373, 8.887, 21.567], [8.848, 6.104, 19.234], [1.873, 1.11, 21.38], [1.874, 3.635, 21.569], [7.124, 1.144, 23.336], [0.02, 8.732, 18.039], [0.583, 8.608, 16.009], [1.665, 5.081, 17.563], [7.122, 7.768, 21.857], [3.622, 6.394, 23.328], [5.881, 0.579, 15.302], [1.856, 6.141, 19.308], [1.874, 10.352, 22.962], [3.624, 9.202, 23.388], [8.871, 1.104, 21.377], [5.218, 1.02, 19.28], [5.409, 2.325, 17.796], [5.427, 4.656, 14.516], [1.979, 7.675, 17.972], [7.128, 7.433, 19.568], [7.185, 3.407, 18.039], [3.624, 1.144, 23.332], [1.874, 8.885, 21.569], [7.88, 9.098, 15.0], [5.374, 6.361, 21.375], [0.155, 3.636, 17.863], [3.623, 2.519, 21.861], [8.873, 3.63, 21.572], [5.374, 5.104, 22.957], [7.12, 3.954, 23.387], [3.622, 7.771, 21.858], [1.628, 2.689, 14.715], [7.122, 9.202, 23.384], [3.735, 8.906, 18.169], [3.572, 2.316, 19.692], [0.125, 3.951, 23.387], [3.656, 5.094, 19.29], [5.374, 10.353, 22.96], [8.875, 8.881, 21.569], [0.121, 6.392, 23.337], [9.043, 0.908, 19.221], [0.066, 7.514, 19.723], [8.877, 6.354, 21.376], [1.862, 1.047, 19.25], [1.868, 6.359, 21.378], [3.624, 3.954, 23.386], [9.16, 7.279, 17.568], [1.655, 10.187, 15.697], [0.123, 7.765, 21.862], [8.881, 4.714, 17.69], [5.383, 6.209, 19.195], [4.974, 7.392, 17.569], [0.124, 9.201, 23.388], [7.123, 6.395, 23.328], [8.822, 10.503, 13.166], [1.873, 5.103, 22.96], [7.122, 2.517, 21.862], [1.909, 10.212, 17.648], [1.808, 2.369, 17.66], [0.124, 2.516, 21.861], [5.373, 3.636, 21.566], [0.217, 10.256, 19.466], [8.753, 9.926, 17.874], [3.518, 10.328, 19.576], [5.376, 1.11, 21.38], [8.874, 5.102, 22.96], [0.121, 1.142, 23.332], [7.176, 1.919, 19.648], [3.614, 3.616, 17.755], [6.427, 3.655, 11.939], [0.699, 6.393, 14.435], [9.811, 1.546, 12.176], [2.427, 3.207, 11.34], [1.678, 6.474, 12.55], [8.127, 1.192, 15.294], [9.272, 5.629, 15.318], [3.719, 9.354, 15.794], [7.083, 6.332, 15.864], [4.248, 10.193, 13.319], [1.198, 2.016, 12.902], [7.292, 3.613, 15.946], [2.246, 6.602, 15.9], [0.193, 3.752, 15.731], [0.132, 4.972, 19.504], [0.081, 2.294, 19.636], [7.082, 8.406, 17.027], [3.128, 1.212, 15.122], [8.923, 3.713, 11.384]]}, "notes_on_the_results": {"known_limit": "Where our DFT code holds a lanthanide's 4f shell in the core, it uses pslibrary's PAW files with an added f projector. That projector was set by agreement with VASP, so a repeat in VASP isn't wholly independent. "}, "run_times": ["melt and quench of 2 cells with the learned potential PET-MAD, 64 runs (164 atoms): 2,799 to 5,466 s each on 4 vCPUs (AMD EPYC, Intel Xeon).", "r²SCAN relaxation in our DFT code, 128 runs (164 atoms): 192 to 1,588 s each on 16 vCPUs (AMD EPYC, Intel Xeon).", "HSE06 single point in our DFT code, 4 runs (164 atoms): 889 to 1,066 s each on 16 vCPUs (Intel Xeon)."]}